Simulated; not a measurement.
{"formula": "La5Ga2Bi2", "space_group": "Cmce", "property": "magnetic ground state among collinear orders", "method": {"name": "r²SCAN+rVV10", "program": "dft", "known_error": "On metals with no moment on V to Ni or in an f shell in our tests, it told rightly whether a magnet has a net moment or is an antiferromagnet in 4 of 7, gave moments to 7 of 18 that have no magnetic order, and made weak magnets' moments several times too large. Its competing phases and elements may have used any of our builds. Put on one zero, their energies agreed within 0.13 meV per atom in nine of ten, but about one magnetic run in fifty ended in another state."}, "notes": ["The moments are spins alone, and a site's is that within a sphere whose radius is about 0.4 of its atom's shortest bond.", "A label such as La1 counts that element's sites, in the structure's order.", "The values with spin–orbit coupling rest on a further run, with no atom moved and the spins started along c. All the others leave it out.", "The polarisation is averaged over about 0.1 eV.", "r²SCAN+rVV10 can give a metal moments that are too large, or that the real one lacks, and can choose the wrong order."], "caution": "Some of these results are doubtful; see the notes after them.", "values": {"magnetic_order": "ferromagnetic", "kind_of_order_is_decided_in_this_method": true, "net_moment_μB_per_formula_unit": 1.05, "magnetisation_T": 0.042, "site_moments_μB": {"La1": 0.18, "La2": 0.08}, "spin_polarisation_at_fermi_level_percent": 77, "with_spin_orbit": {"sizes_of_spin_moments_μB": {"La": {"from": 0.08, "to": 0.19}}, "net_spin_moment_μB_per_formula_unit": 1.09}, "without_it_on_the_same_k_points": {"sizes_of_spin_moments_μB": {"La": {"from": 0.08, "to": 0.19}}, "net_spin_moment_μB_per_formula_unit": 1.08}, "list_of_orders": [{"order": "parallel spins", "energy_meV_per_magnetic_atom": 0}, {"order": "spins opposed in none of the La1–La1 pairs at 5.98 Å and all at 9.16 Å", "energy_meV_per_magnetic_atom": 5.9}, {"order": "spins opposed in 1/4 of the La1–La1 pairs at 5.98 Å and 1/4 at 9.16 Å", "energy_meV_per_magnetic_atom": 23}, {"order": "spins opposed in half of the La1–La1 pairs at 5.98 Å and none at 9.16 Å", "energy_meV_per_magnetic_atom": 30}]}, "structure": {"cell": {"a": 16.253, "b": 8.455, "c": 8.452}, "sites": [["La", "4a", 0, 0, 0], ["La", "16g", 0.1302, 0.1736, 0.3291], ["Ga", "8f", 0, 0.1176, 0.6167], ["Bi", "8d", 0.2065, 0, 0]], "relaxed_in": "r²SCAN+rVV10", "starting_structure": "a calculated one from the Alexandria database"}, "ground_state": {"method": "r²SCAN+rVV10", "program": "dft", "energy_above_hull_meV_per_atom": 15}, "notes_on_the_results": {"notes": ["By their coarse meshes of k-points, the list's energies can be several meV off.", "This is the lowest state found from nine collinear starts. The list's distances and energies, per magnetic atom, are from rougher runs with fewer k-points, on the structure relaxed from parallel spins. With the full k-points, and relaxed only where that promised a gain, the best other state lies 5.8 meV per magnetic atom higher. Most of the moment lies outside the spheres of the atoms that count as magnetic, so these energies aren't couplings between those atoms' spins. The list leaves out further states, from +30 up. The atoms that count as magnetic here are 1/5 of the La."]}}